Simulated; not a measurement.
{"formula": "MoCrMn", "space_group": "Imma", "property": "electric field gradients and quadrupole couplings", "method": {"name": "r²SCAN", "program": "dft", "known_error": "In our tests on 74 crystals, none a known magnet or with a U, 83 quadrupole couplings lay typically 10% from the measured ones, but small ones can be far off, and in four salts with nearly degenerate d orbitals Fe's Mössbauer splittings were mostly 1.6 to 3 times too large."}, "notes": ["The gradients are for atoms at rest. Vzz is the tensor's principal value of largest size. A coupling is the size of eQVzz/h, for the isotope's tabulated quadrupole moment Q (Stone, IAEA, INDC(NDS)-0833, 2021).", "The gradients are those of the magnetic state, whose order, uneven filling of the orbitals or slight distortion can give a site a gradient or an asymmetry that the structure's symmetry forbids. Where it makes a site's atoms differ, the largest is given. An NQR line leaves out the hyperfine field of that order, which would split it.", "The remaining notes are on the crystal's structure and ground state.", "r²SCAN puts the magnetic metals Cr, Fe and Co too low in energy beside many of their compounds, so one that has been made can seem unstable, most of all where that element is among its competing phases.", "r²SCAN can give a metal moments that are too large, or that the real one lacks, and can choose the wrong order."], "caution": "Some of these results are doubtful; see the notes after them.", "structure": {"cell": {"a": 4.721, "b": 4.929, "c": 6.713}, "sites": [["Mo", "4e", 0, 0.25, 0.626], ["Cr", "4c", 0.25, 0.25, 0.25], ["Mn", "4a", 0, 0, 0]], "relaxed_in": "r²SCAN", "starting_structure": "a calculated one from the Alexandria database"}, "values": {"sites": {"Mo": {"Vzz_1e21_V_per_m2": -2.31, "asymmetry": 0.86, "isotope": "95Mo", "quadrupole_coupling_size_MHz": 1.23, "highest_NQR_line_MHz": 0.333}, "Cr": {"Vzz_1e21_V_per_m2": 1.79, "asymmetry": 0.61, "isotope": "53Cr", "quadrupole_coupling_size_MHz": 6.47, "highest_NQR_line_MHz": 3.43}, "Mn": {"Vzz_1e21_V_per_m2": 1.05, "asymmetry": 0.78, "Vzz_axis": "at 58° to its shortest bond (to Cr)", "isotope": "55Mn", "quadrupole_coupling_size_MHz": 8.41, "highest_NQR_line_MHz": 2.31}}}, "ground_state": {"method": "r²SCAN", "program": "dft", "energy_above_hull_meV_per_atom": 226, "magnetic_order": "ferrimagnetic", "kind_of_order_is_decided_in_this_method": false}, "notes_on_the_results": {"notes": ["By Löwdin's projections, Mn's d orbitals hold 5.78 electrons, and dxy + dx²−y² − (dxz + dyz)/2 − dz² is +0.04, with z along the axis of Vzz. These counts move charge from anions to cations, so they compare only between sites with like neighbours, and to about 0.03 electron. A positive imbalance makes Vzz more positive, but uneven p orbitals, which aren't counted, often outweigh it.", "At Mo and Cr, a coarser mesh of k-points may change the gradient by up to a quarter, or by 0.04 × 10²¹ V/m² where it is small.", "Where the asymmetry is near 1, Vzz's sign and axis say little.", "The remaining notes are on the crystal's structure and ground state.", "The magnetic order is undecided, since the lowest states are too close to rank with confidence."]}, "run_times": {"this_property": ["r²SCAN single point with electric field gradients, 2 runs (6 atoms, spin-polarised): 53 s (2,400 k-points) and 2.1 min (17×17×17 k-mesh) on 16 vCPUs (Intel Xeon).", "r²SCAN single point (6 atoms, 1,152 k-points, spin-polarised): 83 s on 4 vCPUs (AMD EPYC).", "Together these used 54 vCPU-minutes."]}}